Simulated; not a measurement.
{"material": "amorphous SiO₂/largely crystalline HfO₂ with an oxide layer of 75% Mg and 25% Sc", "family": "dipole layers between amorphous silica and largely crystalline hafnia", "design": {"dopant": "Mg", "codopant": "Sc", "share": 25}, "added_cations_1e14_per_cm2": {"Mg": 5.44, "Sc": 1.81}, "method": "Learned potentials made this structure. NEP89 quenched the two films, and PET-MAD relaxed them, and then, with every mass set to 25 u, melted the middle of the stack at 5000 K, held it at 3200 K for 4.5 ps, cooled it to 1400 K in 9 ps and then to 100 K, and relaxed it. r²SCAN at 500 eV (PAW, Γ point, dipole correction) then relaxed it for up to 12 steps, towards 0.12 eV/Å. Atoms tagged 0 stayed where the potentials put them, and those tagged 2 moved as one body. The undoped stacks' and crystalline oxides' values were calculated beforehand in the DFT code, with the same PAW files. A threshold shift is the vacuum step of a blank, which is the same stack with a layer of HfO₂, less this stack's.", "check_against_measurements": "This method missed its check: for six elements, differences between mean shifts were 0.32 V off, where 0.25 was allowed and predicting no change gives 0.44. That supports a large change's direction, and not its size. The other quantities are unchecked. Measured with Sc alone, in other stacks: −0.05 V for a whole film of its oxide, with fixed charge taken out (Adachi et al., ECS Transactions 11(4), 157, 2007).", "limits": "There is no silicon channel, gate metal or fixed charge, and the layer was put at the interface by hand. The potentials have no explicit long-range electrostatics. PET-MAD's energies favour large dipoles more than r²SCAN's do, so it probably exaggerates differences between layers. The slab's free faces can set its gap. The melt's height is fixed by an assumed volume for each oxide, which the added thickness mostly repeats.", "note": "This is one small glass. Its step scatters from glass to glass by 0.6 to 1.2 V, depending on the layer, so only the mean of many is a prediction. A state's shares are as the DFT code divides it among the atoms, and another division would give other shares.", "zero_of_the_shifts": "The blank only adds HfO₂ to HfO₂, which should shift nothing, yet its vacuum step lies 0.26 ± 0.05 V from that of the stack with no layer, for an unknown cause. So the zero of these shifts is unsure by about that much, and those from the blank were mostly more negative than the measured ones.", "threshold_shift_of_all_cells_V": {"mean": -0.385, "standard_error": 0.079, "cells": 128, "mean_from_the_stack_with_no_layer": -0.121}, "r2SCAN": {"vacuum_step_hafnia_less_silica_eV": -1.813, "slab_gap_eV": 4.39, "highest_filled_state_shares": {"O": 0.96, "Si": 0.02, "Hf": 0.01, "Mg": 0.01, "Sc": 0.01}, "lowest_empty_state_shares": {"O": 0.39, "Si": 0.0, "Hf": 0.61, "Mg": 0.0, "Sc": 0.0}, "threshold_shift_V": 0.787, "largest_force_left_eV_per_angstrom": 0.065, "dopants": {"Mg": {"effective_coordination_number": 4.19, "oxygen_bond_angstrom": 2.0, "share_of_its_oxygens_on_Si": 0.6, "share_of_its_oxygens_on_Hf": 0.55}, "Sc": {"effective_coordination_number": 4.57, "oxygen_bond_angstrom": 2.065, "share_of_its_oxygens_on_Si": 0.2, "share_of_its_oxygens_on_Hf": 0.7}}, "Si_O_Si_bridges": 40, "oxygens_on_one_Si": 16, "O_O_bonds": 0}, "structure_from_the_learned_potentials": {"cell_angstrom": [10.5, 10.5, 28.0], "elements": "O Si O Si O O O O O O Si O Si O O O O Si O Si O O O Si O O Si O O O O Si Si Si O O Si O Si O O O O O O O Si Si Si O Si O Si Si O Si O O O O Si O Si Si O O O O O O Si O O Hf O O O O O O O Hf O O Hf O O Hf Hf Hf Hf O O O O O Hf O O O O O Hf O Hf Hf Hf O Hf O Hf Hf O O O Hf O Hf Hf O O O O Hf O O O O O O Hf O O Hf O O Hf O O Hf Hf O O O Mg Sc O O O Sc O Mg O Mg O Mg O O Mg O Mg", "tags": "10001100010110110101101110011001111100011100111000100111100001000000010011211212221112221112221121211221212112211211211221221222211222112112221111111111111111111", "positions_angstrom": [[2.636, 3.212, 12.638], [8.499, 0.38, 6.346], [6.005, 5.307, 7.938], [9.253, 5.872, 6.88], [6.017, 2.353, 11.92], [6.986, 3.281, 9.729], [2.183, 1.842, 8.126], [8.112, 10.235, 7.789], [0.698, 2.908, 6.206], [6.248, 8.88, 9.097], [9.8, 2.844, 7.053], [9.825, 6.199, 10.574], [1.012, 1.869, 9.265], [5.594, 0.103, 7.319], [6.703, 8.811, 11.622], [1.283, 3.139, 10.272], [1.512, 9.627, 7.795], [6.179, 7.859, 10.35], [10.091, 1.973, 8.389], [8.848, 7.174, 9.736], [4.56, 4.349, 9.814], [7.318, 10.379, 5.333], [6.116, 0.896, 9.606], [4.316, 5.45, 11.011], [8.812, 9.415, 12.873], [7.854, 5.862, 6.048], [1.434, 7.113, 6.031], [8.066, 0.77, 11.078], [2.606, 8.704, 9.774], [1.994, 0.681, 5.766], [9.397, 4.352, 7.419], [8.181, 9.644, 11.424], [1.772, 4.055, 11.543], [2.603, 7.524, 15.351], [8.356, 4.552, 12.146], [3.306, 0.174, 11.513], [5.011, 2.874, 6.131], [5.503, 6.865, 5.83], [4.252, 7.87, 5.838], [7.327, 6.732, 10.126], [1.321, 9.261, 12.099], [1.066, 0.498, 10.103], [9.069, 6.907, 8.144], [4.816, 9.271, 5.122], [8.951, 8.758, 10.24], [4.832, 6.98, 10.637], [9.997, 4.013, 16.041], [2.5, 8.381, 8.187], [2.096, 2.129, 6.522], [8.59, 2.023, 6.323], [2.059, 9.897, 10.81], [5.71, 4.23, 5.549], [5.738, 3.947, 8.814], [9.641, 5.552, 12.079], [0.494, 4.674, 12.339], [6.875, 1.879, 10.629], [9.487, 6.79, 13.112], [1.685, 7.072, 7.651], [0.053, 6.23, 5.913], [9.991, 10.393, 6.039], [1.025, 9.971, 6.265], [2.696, 5.361, 11.138], [6.66, 10.376, 8.501], [6.28, 5.552, 6.337], [3.852, 8.416, 7.305], [5.303, 1.534, 5.249], [3.381, 3.003, 6.096], [5.571, 2.79, 7.675], [1.128, 8.597, 5.436], [2.955, 9.998, 17.323], [5.718, 0.02, 5.696], [2.946, 6.941, 5.345], [4.578, 2.549, 19.2], [4.674, 3.92, 17.672], [6.422, 9.21, 21.058], [6.646, 6.006, 14.106], [6.483, 2.951, 17.496], [6.42, 3.963, 21.059], [1.199, 5.239, 19.262], [8.172, 3.637, 22.87], [8.172, 8.888, 22.871], [4.67, 5.077, 21.353], [9.28, 8.463, 15.222], [10.206, 5.221, 17.137], [2.841, 6.568, 18.747], [9.921, 9.211, 21.054], [1.178, 1.195, 22.818], [8.171, 10.326, 21.344], [8.32, 9.209, 16.75], [5.035, 5.981, 15.219], [10.024, 6.39, 18.749], [9.924, 1.236, 20.863], [4.672, 1.195, 22.817], [2.918, 3.964, 21.06], [1.023, 3.704, 15.629], [3.061, 5.11, 17.366], [4.672, 10.325, 21.345], [4.781, 10.454, 19.109], [1.169, 3.635, 22.878], [1.126, 0.013, 19.178], [8.802, 4.175, 15.02], [6.421, 6.487, 20.868], [2.92, 7.741, 22.449], [3.64, 2.231, 16.947], [2.92, 2.488, 22.445], [6.752, 4.081, 13.135], [9.921, 2.49, 22.446], [9.581, 8.101, 17.852], [3.002, 1.212, 18.62], [1.167, 8.888, 22.872], [1.171, 5.075, 21.352], [5.035, 9.171, 17.154], [9.443, 2.743, 17.076], [2.924, 1.241, 20.857], [8.157, 0.582, 18.994], [1.058, 9.131, 17.651], [4.667, 3.635, 22.873], [6.322, 6.63, 18.764], [10.055, 1.383, 18.532], [9.924, 3.96, 21.059], [8.164, 1.198, 22.815], [1.82, 8.676, 14.57], [1.177, 6.447, 22.821], [1.17, 10.327, 21.344], [8.13, 5.698, 19.158], [2.926, 6.491, 20.865], [2.92, 9.215, 21.063], [9.921, 6.487, 20.868], [8.173, 6.447, 22.823], [4.469, 7.74, 18.496], [6.255, 1.352, 18.732], [6.419, 1.237, 20.859], [4.672, 8.884, 22.871], [6.422, 7.739, 22.45], [6.607, 2.614, 14.514], [1.232, 7.801, 19.139], [9.921, 7.743, 22.447], [6.712, 8.636, 15.566], [6.061, 0.426, 16.835], [6.419, 2.49, 22.443], [8.173, 5.077, 21.35], [4.671, 6.444, 22.827], [6.857, 8.446, 18.085], [4.727, 5.306, 19.284], [1.459, 4.087, 17.602], [4.973, 1.798, 15.407], [4.504, 4.047, 15.297], [10.058, 0.002, 17.061], [3.944, 0.898, 14.097], [7.839, 7.861, 13.991], [5.082, 4.926, 12.332], [7.714, 2.957, 16.04], [1.324, 2.405, 18.518], [0.063, 8.521, 13.435], [4.196, 7.935, 15.66], [4.058, 1.793, 12.303], [5.877, 5.686, 17.004], [2.945, 6.126, 14.584], [2.765, 9.985, 13.371], [1.928, 7.404, 16.829], [2.521, 4.137, 14.461]]}, "structure_after_r2SCAN": {"cell_angstrom": [10.5, 10.5, 28.0], "elements": "O Si O Si O O O O O O Si O Si O O O O Si O Si O O O Si O O Si O O O O Si Si Si O O Si O Si O O O O O O O Si Si Si O Si O Si Si O Si O O O O Si O Si Si O O O O O O Si O O Hf O O O O O O O Hf O O Hf O O Hf Hf Hf Hf O O O O O Hf O O O O O Hf O Hf Hf Hf O Hf O Hf Hf O O O Hf O Hf Hf O O O O Hf O O O O O O Hf O O Hf O O Hf O O Hf Hf O O O Mg Sc O O O Sc O Mg O Mg O Mg O O Mg O Mg", "tags": "10001100010110110101101110011001111100011100111000100111100001000000010011211212221112221112221121211221212112211211211221221222211222112112221111111111111111111", "positions_angstrom": [[2.761, 3.175, 12.512], [8.499, 0.38, 6.346], [6.005, 5.307, 7.938], [9.253, 5.872, 6.88], [6.124, 2.394, 11.851], [7.051, 3.288, 9.65], [2.183, 1.842, 8.126], [8.112, 10.235, 7.789], [0.698, 2.908, 6.206], [6.272, 8.888, 9.13], [9.8, 2.844, 7.053], [9.929, 6.183, 10.508], [1.016, 1.883, 9.256], [5.594, 0.103, 7.319], [6.829, 8.83, 11.639], [1.319, 3.18, 10.213], [1.512, 9.627, 7.795], [6.26, 7.874, 10.387], [10.091, 1.973, 8.389], [8.917, 7.169, 9.732], [4.641, 4.346, 9.896], [7.318, 10.379, 5.333], [6.137, 0.907, 9.609], [4.398, 5.467, 11.078], [8.969, 9.461, 12.805], [7.854, 5.862, 6.048], [1.434, 7.113, 6.031], [8.156, 0.789, 10.996], [2.626, 8.692, 9.763], [1.994, 0.681, 5.766], [9.397, 4.352, 7.419], [8.302, 9.674, 11.376], [1.862, 4.057, 11.484], [2.802, 7.473, 15.176], [8.486, 4.502, 12.028], [3.38, 0.185, 11.396], [5.011, 2.874, 6.131], [5.503, 6.865, 5.83], [4.252, 7.87, 5.838], [7.402, 6.743, 10.166], [1.402, 9.293, 12.064], [1.073, 0.517, 10.1], [9.069, 6.907, 8.144], [4.816, 9.271, 5.122], [9.037, 8.757, 10.202], [4.92, 6.997, 10.716], [10.208, 3.977, 15.84], [2.5, 8.381, 8.187], [2.096, 2.129, 6.522], [8.59, 2.023, 6.323], [2.101, 9.919, 10.757], [5.71, 4.23, 5.549], [5.738, 3.947, 8.814], [9.753, 5.529, 12.008], [0.598, 4.659, 12.304], [6.969, 1.901, 10.558], [9.593, 6.78, 13.016], [1.685, 7.072, 7.651], [0.053, 6.23, 5.913], [9.991, 10.393, 6.039], [1.025, 9.971, 6.265], [2.777, 5.392, 11.144], [6.66, 10.376, 8.501], [6.28, 5.552, 6.337], [3.852, 8.416, 7.305], [5.303, 1.534, 5.249], [3.381, 3.003, 6.096], [5.571, 2.79, 7.675], [1.128, 8.597, 5.436], [3.19, 9.949, 17.114], [5.718, 0.02, 5.696], [2.946, 6.941, 5.345], [4.8, 2.505, 18.989], [4.908, 3.88, 17.461], [6.657, 9.174, 20.837], [6.879, 5.997, 13.984], [6.732, 2.934, 17.328], [6.655, 3.927, 20.838], [1.426, 5.198, 19.042], [8.408, 3.601, 22.649], [8.407, 8.852, 22.65], [4.905, 5.041, 21.132], [9.454, 8.435, 15.096], [10.421, 5.206, 16.907], [3.073, 6.519, 18.526], [10.156, 9.175, 20.834], [1.414, 1.159, 22.597], [8.406, 10.29, 21.124], [8.538, 9.222, 16.619], [5.206, 5.928, 14.983], [10.254, 6.359, 18.531], [10.159, 1.2, 20.643], [4.908, 1.159, 22.596], [3.154, 3.928, 20.839], [1.228, 3.636, 15.44], [3.283, 5.046, 17.148], [4.908, 10.289, 21.125], [5.01, 10.413, 18.909], [1.404, 3.599, 22.657], [1.354, -0.036, 18.961], [8.993, 4.109, 14.836], [6.656, 6.451, 20.647], [3.156, 7.705, 22.229], [3.85, 2.197, 16.744], [3.156, 2.452, 22.224], [6.932, 4.042, 13.078], [10.157, 2.454, 22.225], [9.81, 8.085, 17.68], [3.231, 1.163, 18.4], [1.402, 8.852, 22.651], [1.406, 5.039, 21.132], [5.269, 9.114, 16.947], [9.685, 2.717, 16.909], [3.159, 1.205, 20.637], [8.388, 0.511, 18.762], [1.286, 9.081, 17.435], [4.902, 3.599, 22.653], [6.557, 6.569, 18.534], [10.302, 1.335, 18.331], [10.16, 3.924, 20.838], [8.399, 1.162, 22.594], [1.982, 8.662, 14.488], [1.412, 6.411, 22.601], [1.405, 10.291, 21.124], [8.367, 5.651, 18.942], [3.161, 6.455, 20.644], [3.155, 9.179, 20.842], [10.156, 6.451, 20.647], [8.408, 6.411, 22.602], [4.702, 7.684, 18.278], [6.478, 1.322, 18.529], [6.655, 1.201, 20.638], [4.908, 8.848, 22.65], [6.657, 7.703, 22.229], [6.85, 2.522, 14.383], [1.471, 7.764, 18.935], [10.157, 7.707, 22.226], [6.888, 8.685, 15.421], [6.261, 0.414, 16.653], [6.654, 2.454, 22.222], [8.408, 5.041, 21.129], [4.907, 6.408, 22.606], [7.083, 8.397, 17.903], [4.965, 5.256, 19.066], [1.67, 4.035, 17.4], [5.188, 1.737, 15.228], [4.741, 3.98, 15.091], [10.304, -0.023, 16.845], [4.123, 0.866, 13.933], [7.976, 7.878, 13.868], [5.156, 4.957, 12.418], [7.968, 2.848, 15.882], [1.56, 2.362, 18.336], [0.185, 8.501, 13.364], [4.398, 7.881, 15.444], [4.175, 1.782, 12.152], [6.075, 5.661, 16.77], [3.096, 6.08, 14.398], [2.872, 10.007, 13.277], [2.159, 7.326, 16.662], [2.747, 4.075, 14.323]]}, "run_times": ["melt and quench of 2 cells with the learned potential PET-MAD, 64 runs (161 atoms): 1,972 to 5,791 s each on 4 vCPUs (AMD EPYC, Intel Xeon).", "r²SCAN relaxation, 128 runs (161 atoms): 85 to 767 s each on 16 vCPUs (AMD EPYC, Intel Xeon).", "HSE06 single point, 4 runs (161 atoms): 411 to 1,130 s each on 16 vCPUs (AMD EPYC, Intel Xeon)."]}